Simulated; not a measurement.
{"formula": "Cs2CdF5", "space_group": "P4/mmm", "property": "magnetocrystalline anisotropy and orbital moments", "method": {"name": "r²SCAN with spin–orbit coupling, by second variation with a local stand-in for r²SCAN's exchange–correlation kernel in the spins' response", "program": "dft", "known_error": "On 20 ferromagnetic metals in our tests, given their measured structures and orders, it had the measured easy direction for 15 and the anisotropy constant within a factor of two for 10, but another order can reverse its sign."}, "notes": ["These values belong to the calculated collinear order, which may well not be the real one, and another order would have others.", "The finest k-mesh has 2,000 points, with 108 empty bands and a smearing of 0.1 eV.", "An element's sites are numbered as they come in the structure.", "The remaining notes are on the crystal's structure and ground state.", "Without a U, r²SCAN can turn an insulating oxide or halide with moments into a metal.", "r²SCAN can give a metal moments that are too large, or that the real one lacks, and can choose the wrong order."], "caution": "The crystal's structure or ground state is in some doubt; see the notes after the results.", "values": {"anisotropy_constant_MJ_per_m3": null}, "structure": {"cell": {"a": 6.456, "c": 4.414}, "sites": [["Cs", "2e", 0, 0.5, 0.5], ["Cd", "1a", 0, 0, 0], ["F", "1b", 0, 0, 0.5], ["F", "4j", 0.228, 0.228, 0]], "relaxed_in": "r²SCAN", "starting_structure": "a calculated one from the Alexandria database"}, "ground_state": {"method": "r²SCAN", "program": "dft", "energy_above_hull_meV_per_atom": 33, "magnetic_order": "ferromagnetic", "kind_of_order_is_decided_in_this_method": false}, "notes_on_the_results": {"notes": ["None of the figures below is given as a value, since it is an oxide or a halide that comes out as a metal, which is often false and then spoils the anisotropy.", "Spin–orbit coupling is added to the collinear state by second variation. In r²SCAN the spin moments within atomic spheres are Cd 0.22, F1 0.04, F2 0.19 μB. The net spin moment gives μ₀M = 0.06 T.", "The spins come out lying in the plane at right angles to c. Along c they cost 0.124 meV per magnetic atom more, so K = −0.108 MJ/m³, to within about 0.004 from the k-points and their smearing.", "Orbital moments within atomic spheres, in second variation, with the spins along c and then along a, and positive where parallel to the atom's spin: Cd 0.046 and 0.016; F2 −0.005 and −0.001 μB.", "The remaining notes are on the crystal's structure and ground state.", "The magnetic order is undecided, since the lowest states are too close to rank with confidence.", "The Cd ions lie on a symmetry axis and, by a rough count from the net moment, may have their d level partly filled. Uniform strains that split it led to no clearly lower state, but no run started from a Jahn–Teller distortion that alternates from ion to ion. So r²SCAN could have missed a gap that needs such a distortion, or an order of the orbitals or charges."]}, "run_times": {"this_property": ["r²SCAN single point with force-theorem magnetic anisotropy (8 atoms, 250 k-points, spin-polarised): 95 s on 4 vCPUs (Intel Xeon).", "r²SCAN single point with force-theorem magnetic anisotropy (8 atoms, 250 k-points, 2,000-point k-mesh for the non-self-consistent bands, spin-polarised): 53 s on 16 vCPUs (Intel Xeon).", "pymatgen, Ewald sums of magnetic dipoles: 1 s on 4 vCPUs (Intel Xeon).", "Together these used 21 vCPU-minutes."]}}